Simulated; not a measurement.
{"step": "Ru(tmm)* → Ru* + tmm*", "abbreviations": {"tmm": "trimethylenemethane, C4H6"}, "face": "Ru(10-15)", "about": "Part of a network of reactions for the thermal atomic layer deposition of Ru on itself. The slab was cut from the crystal at rev-vdW-DF2's lattice (a = 2.711, c = 4.276 Å), and is 7.2 Å thick, with its lowest 50% of atoms held. It has narrow (0001) terraces, between steps of both close-packed sorts. In rev-vdW-DF2's tests of this slab with Cl, CO and an adatom, a finer k-mesh than the energies' moved an energy of adsorption by up to 0.01 eV (0.6%), a wider cell (where the site was the same) by 0.01 eV (0.6%), and more held layers by 0.13 eV (7.0%), where the percentages are of those energies' mean size.", "method": "Plane-wave PAW DFT in our DFT code. rev-vdW-DF2 made the structures and vibrations, from starts that learned potentials proposed, and r²SCAN+rVV10, optB88-vdW and RPBE are single points on those structures. optB88-vdW is close kin to rev-vdW-DF2, so their agreement shows little, and RPBE has no dispersion, so it binds large fragments too weakly. A star marks what is adsorbed. Each fragment is alone in its cell on a clean face, where a film that grows is crowded and rough. Energies are electronic, with no zero-point energy unless they say so. The slab is Ru80, with its lowest 40 atoms held, in a cell of 1.35 nm² by 22.5 Å, with a dipole correction. Its k-mesh is 2×2 shifted for structures and 3×3 for energies, which are extrapolated from a Gaussian smearing of 0.2 eV. Each energy had a search for lower electronic states. rev-vdW-DF2's also tested for a magnet, and the other methods have spin only where it found one. Wavenumbers are with the slab held still, so by the reduced mass the stretch of a bond to one of its atoms is too low, by up to about half where that atom is much the lighter. Reactants and products are each at their lowest found, and apart, from runs that aren't among those timed here. Atoms count as bonded within 1.22 times the sum of their covalent radii plus 0.1 Å, and hollows of different stacking aren't told apart.", "search": "The learned potential PET-MAD began 32 scans, and refined the lowest, which it also tried at 24 other places. Another learned potential climbed from 32 copies of the lowest tops. DFT tried 4 of the lowest paths, and a lower one may exist. Moves between sites and conformers are taken to be faster than the step. One calculator jumped between all these structures, which is the likely cause of any warning on its trajectory's energy.", "known_errors": ["Against 15 barriers of small molecules on Ru, Rh, Ir and NiAl, derived from measurements (three are those of functionals that match molecular beams, one of them RPBE), the mean absolute error was 0.41 eV (46% of the mean size) in rev-vdW-DF2, 0.50 (55%) in r²SCAN+rVV10, 0.35 (39%) in optB88-vdW and 0.16 (18%) in RPBE. On average rev-vdW-DF2 put the 7 from the gas 0.56 eV (77%) too low, the 5 splittings on the surface 0.29 eV (31%) too low and the 3 recombinations 0.28 eV (22%) too high. In rev-vdW-DF2, 29 differences between them of over 0.2 eV (0.87 on average) were 58% off, and 86% had the right sign. So rev-vdW-DF2 missed our pass mark (0.2 eV and 25%, with differences under 50% off and 85% right in sign). RPBE met it. Trends between faces are barely tested. No measured case had a halogen, a precursor or a large ligand, or was on Mo or a silicide.", "In all 26 whole reactions that were checked against tabulated enthalpies (of metal halides, carbonyls and RuO₄), all four methods put the way from the gaseous precursor to the film too far uphill, by a mean 1.6 to 1.9 eV a molecule (47% to 57% of the mean size). Their spread doesn't show this error, and how it's shared among the steps is unknown.", "A random 162 steps were searched again on PET-MAD alone, about three times as hard and from another seed. In rev-vdW-DF2 its top was over 0.1 eV lower (about 14% of a typical barrier) in 24, and that much higher in 11. Only 10 of the lower ones were converged saddles that lead to the products, and those were at most 0.5 eV lower.", "As a test of the program alone, VASP made r²SCAN+rVV10 single points on the same structures for 1099 steps of smaller fragments without spin. Its barriers differed from our DFT code's by a mean 0.004 eV (0.6% of their mean size), and by at most 0.03."], "outcome": "The top is a saddle that was converged on DFT's forces, with a negative curvature along its mode. DFT relaxations from its two sides gave the structures before and after it. Those could stop at 0.05 eV/Å, so either may be a shelf and no true minimum. The saddle's mode hardly changes the reacting Ru–C distance, so it's mainly another motion, such as a turn, a slide or an approach to the slab.", "top_above_the_reactants_eV": {"rev-vdW-DF2": 0.39, "r²SCAN+rVV10": 0.42, "optB88-vdW": 0.4, "RPBE": 0.49, "range": "0.10 eV, 24% of their mean size (0.03 eV without RPBE)"}, "reaction_energy_eV": {"rev-vdW-DF2": -0.05, "r²SCAN+rVV10": -0.04, "optB88-vdW": -0.06, "RPBE": 0.02, "range": "0.08 eV, of values near zero (0.02 eV without RPBE)", "signs": "too near zero to tell"}, "rates": {"about": "By transition-state theory, at kT/h over the highest in free energy of the top and the two sides, with no tunnelling, diffusion or count of equivalent paths. Where two fragments meet, a constant is per site, and is to be multiplied by both coverages. The adsorbate's atoms vibrate harmonically on a rigid slab, with imaginary modes and those under 50 cm⁻¹ raised to that, which understates the entropy of what is loosely bound.", "°C": [200, 300, 400], "forward": {"rev-vdW-DF2_zero_point_change_to_the_top_eV": -0.01, "rev-vdW-DF2_prefactor_over_the_top_at_300_°C_per_s": "3.3e+12", "log10_rate_constant_per_s": {"rev-vdW-DF2": [8.5, 9.2, 9.7], "r²SCAN+rVV10": [8.2, 9.0, 9.5], "optB88-vdW": [8.4, 9.1, 9.6], "RPBE": [7.4, 8.3, 9.0], "range": [1.1, 0.9, 0.7], "range_without_RPBE": [0.3, 0.2, 0.2]}}, "backward": {"rev-vdW-DF2_zero_point_change_to_the_top_eV": -0.05, "rev-vdW-DF2_prefactor_over_the_top_at_300_°C_per_s": "7.4e+12", "log10_rate_constant_per_s": {"rev-vdW-DF2": [8.7, 9.4, 10.0], "r²SCAN+rVV10": [8.5, 9.3, 9.9], "optB88-vdW": [8.4, 9.2, 9.8], "RPBE": [8.4, 9.2, 9.8], "range": [0.3, 0.2, 0.2], "range_without_RPBE": [0.3, 0.2, 0.2]}}}, "in_rev-vdW-DF2": {"apart": {"Ru(tmm)*": "Ru to 5 Ru; C to 1 Ru (×3)", "Ru*": "Ru to 5 Ru", "tmm*": "C to 1 Ru (×3)"}, "along_the_path": {"before": {"eV_against_the_top_on_the_structures_mesh": -0.12, "parting_Ru1–C9_Å": 2.3, "bonded": "Ru to 5 Ru; C to 1 Ru (×4)"}, "top": {"eV_against_the_top_on_the_structures_mesh": 0.0, "parting_Ru1–C9_Å": 2.81, "bonded": "Ru to 5 Ru; C to 2 Ru; C to 1 Ru (×3)"}, "after": {"eV_against_the_top_on_the_structures_mesh": -0.21, "parting_Ru1–C9_Å": 3.34, "bonded": "Ru to 5 Ru; C to 1 Ru (×3)"}}, "at_the_top": {"bonds_to_the_slab_Å": {"Ru1–Ru(s)": [2.47, 2.49, 2.57, 2.59, 2.62], "C2–Ru(s)": [2.3, 2.54], "C5–Ru(s)": [2.27], "C6–Ru(s)": [2.13], "C9–Ru(s)": [2.21]}, "own_bonds_Å": {"C2–C5": 1.46, "C5–C6": 1.46, "C5–C9": 1.45}, "bader_charge_e": -0.48, "bader_charges_e": {"Ru1": 0.01, "C2": -0.22, "C5": -0.07, "C6": -0.18, "C9": -0.2}, "work_function_eV": {"clean": 4.87, "with_it": 4.45}, "d_band_centre_of_the_bonded_atoms_when_clean_eV": -1.44, "largest_move_of_a_slab_atom_Å": 0.14, "wavenumbers_cm-1": "107i 81 102 119 133 189 260 321 384 417 426 523 587 623 713 813 856 866 939 976 989 1008 1271 1294 1369 1402 1415 2866 2969 2983 3002 3040 3064", "structure_Å": "Ru1 0.00 0.00 0.54; C2 3.92 2.42 1.32; H3 4.63 3.27 1.41; H4 4.39 1.47 1.63; C5 2.57 2.67 1.83; C6 2.11 4.06 1.96; H7 2.88 4.77 2.27; H8 1.17 4.18 2.52; C9 1.74 1.53 2.13; H10 2.24 0.66 2.54; H11 0.77 1.75 2.60; Ru(s) 0.11 -1.41 -1.49; Ru(s) -0.19 1.43 -1.49; Ru(s) -2.25 -0.23 -0.67; Ru(s) 2.28 -1.11 -0.13; Ru(s) 1.96 1.59 -0.06; Ru(s) 4.06 3.17 -0.85; Ru(s) 1.73 4.31 -0.12"}}, "run_times": ["a search for a fragment's poses with the learned potential PET-MAD (91 atoms): 1,104 s on 16 vCPUs (Intel Xeon).", "a search for a step's saddles with the learned potential PET-MAD (91 atoms): 1,554 s on 16 vCPUs (AMD EPYC).", "rev-vdW-DF2 search for a saddle and its ends in our DFT code, with the learned potential PET-MAD choosing the steps, 2 runs (91 atoms): 1,331 to 3,330 s each on 16 vCPUs (Intel Xeon).", "rev-vdW-DF2 relaxation of a slab in our DFT code (80 atoms): 45 s on 16 vCPUs (AMD EPYC).", "rev-vdW-DF2 single point on a slab in our DFT code, with a search for lower electronic states, 3 runs (80 to 91 atoms): 29 to 1,190 s each on 16 vCPUs (AMD EPYC, Intel Xeon).", "r²SCAN+rVV10 single point on a slab in our DFT code, with a search for lower electronic states, 2 runs (80 to 91 atoms): 156 to 209 s each on 16 vCPUs (AMD EPYC).", "optB88-vdW single point on a slab in our DFT code, with a search for lower electronic states, 2 runs (80 to 91 atoms): 54 to 73 s each on 16 vCPUs (AMD EPYC).", "RPBE single point on a slab in our DFT code, with a search for lower electronic states, 2 runs (80 to 91 atoms): 37 to 42 s each on 16 vCPUs (AMD EPYC).", "searches for saddles and their ends with a learned potential, and not DFT (91 atoms): 34 s on one shared H100.", "rev-vdW-DF2 force constants of an adsorbate by finite differences in our DFT code, 2 runs (91 atoms): 1,140 to 1,734 s each on 16 vCPUs (AMD EPYC, Intel Xeon)."]}